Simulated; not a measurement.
{"formula": "Cd3SiO5", "space_group": "P4/nmm", "property": "point defect", "of": {"defect": "As on Si's site"}, "method": {"name": "HSE06 supercell at one k-point, with the atoms held where r²SCAN left them after a search in PBEsol, and corrected for its size", "program": "VASP 6.6.1, with our DFT code for the band gap and the permittivities, and pydefect 0.10.1 for the correction"}, "notes": ["Charges from +1 to −1 were calculated, in a supercell of 72 atoms whose images lie 10.0 Å apart. There, at one mean-value k-point, away from Γ, VASP relaxed ten defect structures with PBEsol, and then, with r²SCAN, the best at each charge that the defect held. A relaxation stops, often at its first step in the second functional, once it is predicted to gain under 4 meV more in the first or 8 meV in the second, and that gain is counted. One that runs out of steps may have up to 50 meV left. The size correction (after Kumagai and Oba) uses a static permittivity of 9.4 to 19.2 by axis.", "Only the nearest neighbours are listed, so longer bonds may be left out.", "The remaining notes are on the crystal's structure and ground state.", "The gap of an oxide of Zn, Cd, In or tetravalent Sn in r²SCAN is often half the real one."], "caution": "Some of these results are doubtful; see the notes after them.", "values": {"host_band_gap_eV": 2.52, "stable_charges": [1, 0], "transition_levels": [{"charges": "+1/0", "above_valence_band_eV": 2.5, "below_conduction_band_eV": 0.02, "kind": "shallow donor"}]}, "structure": {"origin_choice": 2, "cell": {"a": 6.827, "c": 4.997}, "sites": [["Cd", "2c", 0.25, 0.25, 0.4647], ["Cd", "4d", 0, 0, 0], ["Si", "2b", 0.75, 0.25, 0.5], ["O", "2c", 0.25, 0.25, 0.8938], ["O", "8i", 0.25, 0.5607, 0.3008]], "relaxed_in": "r²SCAN", "starting_structure": "a calculated one from the Materials Project"}, "ground_state": {"method": "r²SCAN", "program": "our DFT code", "energy_above_hull_meV_per_atom": 1, "magnetic_order": "none"}, "notes_on_the_results": {"notes": ["VASP then ran HSE06 on two of the defect's structures and on the perfect cell, with the atoms held. Those are the states that were stable in r²SCAN or might become so, and the hybrid hasn't tested any other charge. The valence-band top is the perfect cell's highest level, moved by r²SCAN's step from its k-point to the true top, and the gap of 2.5 eV is HSE06's by our DFT code.", "As the Fermi level rises through the gap, the defect's charge goes from +1 to 0. (+1/0) is shallow: no deeper state of its electron was found, and a hydrogen-like model with a calculated band mass of 0.28 free-electron masses binds it by roughly 0.017 eV. No negative state was found to be stable in the gap.", "Counting from the valence-band top, the study from r²SCAN's energies, in the same gap, has (+1/0) shallow, about 0.017 eV from the conduction-band bottom by a hydrogen-like model.", "At a charge of +1, it has 4 O at 1.70 Å, where Si had 4 O at 1.63 Å.", "In HSE06 some of the charge is in a band at a charge of 0, so that state is left out.", "At a charge of −1 the extra electrons spread widely from each of the search's usual starting structures that settled in PBEsol, whose conduction band lies too low. So three distorted starting structures were relaxed again at a k-point where that band lies 1.10 eV higher. The lowest structure that kept those electrons localised was relaxed in r²SCAN at the usual k-point, and kept them there too.", "These further numbers aren't settled. A state at a charge of 0 isn't counted, since some of the charge is in a band. If it is counted, then by HSE06's own states, at +1 and 0, (+1/0) lies 0.41 eV inside the conduction band. The energy of so spread an electron depends on the cell. At its one k-point, the perfect crystal's lowest empty level lies 0.76 eV above the conduction-band bottom, and the electron gains up to 0.14 eV by exchange with itself.", "A shallow level's depth isn't the hybrid's own, since the model takes its mass and permittivity from the study in r²SCAN. HSE06 often makes so wide a gap too narrow, by a few tenths of an eV or, in the widest, by over 2 eV, so levels may lie further from one edge or both than is given, and one just inside the true gap may be missed."], "on_the_method": {"known_error": "Twenty donors' levels were 0.13 eV from measured ones on average, but the eight deeper than 0.1 eV were 0.3 off and the worst 1.2."}}, "run_times": {"this_property": ["Our DFT code, r²SCAN single point (18 atoms, 48 k-points): 8 s on 4 vCPUs (Intel Xeon 6975P-C).", "Our DFT code, HSE06 single point with band energies (18 atoms, 54 k-points, bands at 1 k-point): 34 s on 16 vCPUs (AMD EPYC).", "Our DFT code, r²SCAN single point with band energies (18 atoms, 108 k-points, bands at 4 k-points): 18 s on 4 vCPUs (AMD EPYC).", "Our DFT code, r²SCAN DFPT Γ-point phonons, permittivity and Born charges with their ground state (18 atoms, 72 k-points, further k-points of its own for the field's response): 83 s on 16 vCPUs (AMD EPYC).", "pydefect, finite-size charge corrections, 11 runs: 2 to 3 s each on 4 vCPUs (AMD EPYC), summing to 28 s.", "Its runs, timed or not, include those on the perfect crystal, and the semilocal search for the defect's structures."]}}